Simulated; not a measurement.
{"formula": "TiPdGe", "space_group": "P6_3mc", "property": "electric field gradients and quadrupole couplings", "method": {"name": "r²SCAN", "program": "our DFT code", "known_error": "In our tests on 74 crystals, none a known magnet or with a U, 83 quadrupole couplings lay typically 10% from the measured ones, but small ones can be far off, and in four salts with nearly degenerate d orbitals Fe's Mössbauer splittings were mostly 1.6 to 3 times too large."}, "notes": ["The gradients are for atoms at rest. Vzz is the tensor's principal value of largest size. A coupling is the size of eQVzz/h, for the isotope's tabulated quadrupole moment Q (Stone, IAEA, INDC(NDS)-0833, 2021).", "The gradient at Pd is what is left of large parts that cancel. In our repeats of gradients over 0.3 × 10²¹ V/m² that passed our other checks, our DFT code's and VASP's sizes differed by over a quarter at 3 of 36 sites of Pd and 12 of 55 of Pt.", "The gradients are those of the magnetic state, whose order, uneven filling of the orbitals or slight distortion can give a site a gradient or an asymmetry that the structure's symmetry forbids. Where it makes a site's atoms differ, the largest is given. An NQR line leaves out the hyperfine field of that order, which would split it."], "caution": "Some of these results are doubtful; see the notes after them.", "structure": {"cell": {"a": 4.202, "c": 6.245}, "sites": [["Ti", "2a", 0, 0, 0], ["Pd", "2b", "1/3", "2/3", 0.1868], ["Ge", "2b", "1/3", "2/3", 0.7795]], "relaxed_in": "r²SCAN", "starting_structure": "a calculated one from the Open Quantum Materials Database"}, "values": {"sites": {"Ti": {"Vzz_1e21_V_per_m2": -2.39, "asymmetry": 0.1, "Vzz_axis": "along c", "isotope": "49Ti", "quadrupole_coupling_size_MHz": 14.3, "highest_NQR_line_MHz": 3.06}, "Pd": {"Vzz_1e21_V_per_m2": 0.26, "asymmetry": 0.8, "isotope": "105Pd", "quadrupole_coupling_size_MHz": 4.15, "highest_NQR_line_MHz": 1.13}, "Ge": {"Vzz_1e21_V_per_m2": 6.54, "asymmetry": 0.05, "isotope": "73Ge", "quadrupole_coupling_size_MHz": 31.0, "highest_NQR_line_MHz": 5.16}}}, "ground_state": {"method": "r²SCAN", "program": "our DFT code", "energy_above_hull_meV_per_atom": 76, "magnetic_order": "antiferromagnetic"}, "notes_on_the_results": {"notes": ["Among the atoms of Ti, Vzz lies along 2 different directions.", "At Pd and Ge, a coarser mesh of k-points may change the gradient by up to a quarter, or by 0.04 × 10²¹ V/m² where it is small.", "Where the asymmetry is near 1, Vzz's sign and axis say little.", "The remaining notes are on the crystal's structure and ground state.", "The crystal lies 76 meV per atom above another structure of this formula, one from the Materials Project in space group Pnma.", "Only some starts reach its moments, and DFT often gives such a metal moments that the real one lacks, so this one's may not be real."]}, "run_times": {"this_property": ["Our DFT code, r²SCAN single point with electric field gradients, 2 runs (12 atoms, spin-polarised): 46 s (480 k-points) and 82 s (1,008 k-points) on 16 vCPUs (Intel Xeon)."]}}